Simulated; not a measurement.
{"formula": "Ta3Pt4", "space_group": "I4/mmm", "property": "Bader charges", "method": {"name": "r²SCAN, with Bader's analysis of the density", "program": "our DFT code", "known_error": "In our tests on over 100 crystals, our DFT code's and VASP's mean charges of an element differed by 0.01 e in the median, and by about 0.3 e at most, in perchlorates, where our DFT code's match a calculation with all the electrons."}, "notes": ["Sites are numbered by element in the order of the structure's list, and are given only where an element's atoms differ by 0.05 e or more.", "A Bader charge is not an oxidation state: in a salt it's usually smaller, and in an alloy it also counts how the atoms share the space.", "Our own script averages the atoms' charges, and gives any maximum of the density on a bond between two like atoms of a non-metal or metalloid to those atoms.", "Electrons between the atoms, as in an electride, count as an atom's unless the density has a maximum there.", "The values leave out spin–orbit coupling."], "values": {"mean_charges_e": {"Ta": 1.36, "Pt": -1.02}, "charges_of_unlike_sites_e": {"Ta1": 1.81, "Ta2": 1.13, "Pt1": -1.1, "Pt2": -0.94}, "mean_basin_volumes_Å3": {"Ta": 13.6, "Pt": 18.6}}, "structure": {"cell": {"a": 3.365, "c": 20.364}, "sites": [["Ta", "2a", 0, 0, 0], ["Ta", "4e", 0, 0, 0.2936], ["Pt", "4e", 0, 0, 0.1439], ["Pt", "4e", 0, 0, 0.4326]], "relaxed_in": "r²SCAN", "starting_structure": "a calculated one from the Alexandria database"}, "ground_state": {"method": "r²SCAN", "program": "our DFT code", "energy_above_hull_meV_per_atom": 11, "magnetic_order": "none"}, "run_times": {"this_property": ["Our DFT code, r²SCAN single point with Bader charges (7 atoms, 1,125 k-points): 24 s on 4 vCPUs (AMD EPYC)."]}}